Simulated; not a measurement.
{"formula": "Bi6CoO8(SO4)2", "space_group": "C2", "property": "effective masses", "method": {"name": "r²SCAN+U without spin–orbit coupling or phonons, as the bare bands' conductivity masses, averaged over each edge's carriers at 300 K", "program": "The DFT code and BoltzTraP2 26.3.1"}, "notes": ["A carrier's mass is the harmonic mean over directions.", "The distance to the next band is the least at one k-point, among the states within 0.1 eV of the edge.", "A density-of-states mass is that of one band with both spins which would hold as many carriers.", "Spin–orbit coupling on its heavy atoms can change the masses markedly.", "The moments are held in their order, which a real crystal may have lost at 300 K. Another order, even of nearly the same energy, can halve or double a heavy mass.", "Values are capped at 50 mₑ. A heavier mass is only rough, and the interpolation's noise can make it far too light.", "These masses can depend strongly on the U, and with the same U two codes differed by a quarter in one of our tests. Real carriers in such a crystal may hop as small polarons, which are left out.", "Coordinates of k are in the reciprocal axes of the conventional cell.", "The remaining notes are on the crystal's structure and ground state.", "In our tests on oxides, the gap in r²SCAN with a U missed measured ones by 0.5 eV on average, and was about as often too wide as too narrow.", "With spin–orbit coupling a gap in r²SCAN+U is usually too narrow, so it needn't be nearer the real one than the gap without.", "r²SCAN+U can choose the wrong magnetic order, or give one to a crystal that really has none."], "caution": "Some of these results are doubtful; see the notes after them.", "structure": {"cell": {"a": 15.321, "b": 5.597, "c": 11.209, "beta": 131.02}, "sites": [["Bi", "4c", 0.0212, -0.005, 0.6934], ["Bi", "4c", 0.1541, 0.5, 0.6459], ["Bi", "4c", 0.1601, 0.5781, 0.994], ["Co", "2a", 0, 0.0243, 0], ["S", "4c", 0.1496, 0.4605, 0.2886], ["O", "2b", 0, 0.2697, 0.5], ["O", "2b", 0, 0.7502, 0.5], ["O", "4c", 0.0695, 0.4873, 0.3197], ["O", "4c", 0.0911, 0.9277, 0.9465], ["O", "4c", 0.1187, 0.237, 0.1945], ["O", "4c", 0.1325, 0.6675, 0.1912], ["O", "4c", 0.163, 0.7271, 0.813], ["O", "4c", 0.1727, 0.2308, 0.8156], ["O", "4c", 0.2294, 0.9442, 0.5659]], "relaxed_in": "r²SCAN+U (U = 2.3 eV on Co)", "starting_structure": "a calculated one from the Materials Project"}, "values": {"electron_mass_mₑ": 0.69, "electron_masses_by_direction_mₑ": {"normal to the ab plane": 0.47, "along b": 0.5, "along a": 4.5}, "electron_density_of_states_mass_mₑ": 0.94, "effective_density_of_conduction_states_at_300_K_per_cm3": 2.3e+19, "conduction_bottom_at": "near k = (0.33, 0, −0.17)", "distance_to_the_next_conduction_band_of_its_spin_eV": 0.11, "distance_to_the_conduction_bottom_of_the_other_spin_eV": 0.03, "hole_mass_mₑ": 6.3, "hole_masses_by_direction_mₑ": {"at 6° from c": 2.6, "at 6° from the normal to the bc plane": 14, "along b": "over 50"}, "hole_density_of_states_mass_mₑ": 5.4, "effective_density_of_valence_states_at_300_K_per_cm3": 3.1e+20, "valence_top_at": "zone-boundary point k = (1, 0, −0.5)", "distance_to_the_next_valence_band_of_its_spin_eV": 0.5, "distance_to_the_valence_top_of_the_other_spin_eV": 0.49}, "ground_state": {"method": "r²SCAN+U", "program": "dft", "energy_above_hull_meV_per_atom": 0, "magnetic_order": "ferromagnetic", "kind_of_order_is_decided_in_this_method": false}, "notes_on_the_results": {"notes": ["Holes, whose edge lies at the zone-boundary point k = (1, 0, −0.5): 2.62 mₑ at 6° from c, 13.7 at 6° from the normal to the bc plane and 50 along b, with a harmonic mean of 6.33. Their density-of-states mass, that of one band with both spins which would hold as many carriers as all their valleys do, is 5.35 mₑ. At the edge's own wavevector, the next band of its spin lies 0.78 eV lower. Among the states within 0.1 eV of the edge, that vertical distance falls to about 0.50 eV. The other spin's edge lies about 0.49 eV lower.", "HSE06 puts the conduction bottom at Γ, so the electrons' masses may differ from these.", "The remaining notes are on the crystal's structure and ground state.", "The magnetic order is undecided, since the lowest states are too close to rank with confidence."], "on_the_method": {"known_error": "We have no test on magnets or on bands as narrow as its holes', whose masses depend strongly on the functional and the U, and whose real carriers often hop as small polarons."}}, "run_times": {"this_property": ["r²SCAN+U single point with band energies, 7 runs (25 atoms, 144 k-points, spin-polarised): from 38 s (bands at 2 k-points) to 3.4 min (bands at 320 k-points) on 16 vCPUs (AMD EPYC), summing to 15 min.", "BoltzTraP2, band interpolation and Boltzmann transport (25 atoms, 5 bands, 610 irreducible k-points): 17 s on 4 vCPUs (Intel Xeon).", "Together these used 4.0 vCPU-hours."]}}